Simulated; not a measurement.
{"formula": "Sc6SbO12", "space_group": "R-3", "property": "Bader charges", "method": {"name": "r²SCAN, with Bader's analysis of the density", "program": "our DFT code", "known_error": "In our tests on over 100 crystals, our DFT code's and VASP's mean charges of an element differed by 0.01 e in the median, and by about 0.3 e at most, in perchlorates, where our DFT code's match a calculation with all the electrons."}, "notes": ["A Bader charge is not an oxidation state: in a salt it's usually smaller, and in an alloy it also counts how the atoms share the space.", "Our own script averages the atoms' charges, and gives any maximum of the density on a bond between two like atoms of a non-metal or metalloid to those atoms.", "Electrons between the atoms, as in an electride, count as an atom's unless the density has a maximum there.", "The values leave out spin–orbit coupling.", "The remaining notes are on the crystal's structure and ground state.", "Without a U, r²SCAN can turn an insulating oxide or halide with moments into a metal.", "r²SCAN can give a metal moments that are too large, or that the real one lacks, and can choose the wrong order."], "caution": "The crystal's structure or ground state is in some doubt; see the notes after the results.", "values": {"mean_charges_e": {"Sc": 2.12, "Sb": 3.09, "O": -1.32}, "mean_basin_volumes_Å3": {"Sc": 8.4, "Sb": 8.8, "O": 13.1}}, "structure": {"cell": {"a": 9.279, "c": 8.709}, "sites": [["Sc", "18f", 0.0391, 0.2532, 0.6453], ["Sb", "3a", 0, 0, 0], ["O", "18f", 0.03, 0.1958, 0.8831], ["O", "18f", 0.0283, 0.2156, 0.3951]], "relaxed_in": "r²SCAN", "starting_structure": "a calculated one from the Alexandria database"}, "ground_state": {"method": "r²SCAN", "program": "our DFT code", "energy_above_hull_meV_per_atom": 52, "magnetic_order": "ferromagnetic", "kind_of_order_is_decided_in_this_method": false}, "notes_on_the_results": {"notes": ["The remaining notes are on the crystal's structure and ground state.", "The magnetic order is undecided, since no order with opposed spins was tried.", "The ground state's Fermi level lies about 0.2 eV below a gap of about 4.3 eV, with 1 hole between them for every 19 atoms."]}, "run_times": {"this_property": ["Our DFT code, r²SCAN single point with Bader charges (19 atoms, 8×8×8 k-mesh, spin-polarised): 44 s on 16 vCPUs (AMD EPYC)."]}}